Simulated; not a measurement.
{"formula": "Y4TiO4Se4", "space_group": "C2/m", "property": "band gap", "method": {"name": "HSE06, without phonons or spin–orbit coupling, but for the values that name the coupling", "program": "dft", "known_error": "In our tests on 150 semiconductors to which it gave 1 to 4 eV, HSE06 missed the measured gap by 0.3 eV on average, and was up to about 1 eV too narrow in ionic ones."}, "notes": ["HSE06's band edges were sought on its k-mesh, at points where the ground state's bands lie at or near their edges, and where its own levels pointed to a narrower gap. So a place that symmetry doesn't fix is usually taken from those bands, and is only rough.", "Coordinates of k are in the reciprocal axes of the conventional cell."], "values": {"band_gap_eV": 1.19, "gap_type": "indirect", "valence_top_at": "zone-boundary point k = (1, 0, −0.5)", "conduction_bottom_at": "Γ", "least_direct_gap_eV": 1.3, "least_direct_gap_at": "near k = (1.2, 0, −0.28)", "band_gap_with_spin_orbit_eV": 1.18}, "measured": ["Measured: band gap 0.32 eV (polycrystal, transport gap)."], "structure": {"cell": {"a": 15.686, "b": 3.719, "c": 9.623, "beta": 117.78}, "sites": [["Y", "4i", 0.2227, 0, 0.3284], ["Y", "4i", 0.4745, 0, 0.6688], ["Ti", "2a", 0, 0, 0], ["O", "4i", 0.0519, 0, 0.2223], ["O", "4i", 0.3173, 0, 0.59], ["Se", "4i", 0.1162, 0, 0.6332], ["Se", "4i", 0.3774, 0, 0.9837]], "relaxed_in": "r²SCAN", "starting_structure": "a guess, made by putting other elements into another crystal's structure, and relaxing or resizing it with learned potentials"}, "ground_state": {"method": "r²SCAN", "program": "dft", "energy_above_hull_meV_per_atom": 0, "band_gap_eV": 0.64, "magnetic_order": "none"}, "notes_on_the_results": {"notes": ["The gap with spin–orbit coupling is HSE06's, less the 0.01 eV that the coupling takes from the gap in r²SCAN on this structure."]}, "run_times": {"this_property": ["HSE06 single point with band energies (13 atoms, 81 k-points, bands at 9 k-points): 37 s on 16 vCPUs (AMD EPYC).", "r²SCAN+SOC single point with band energies (13 atoms, 60 k-points, with a search for the band edges over many further k-points): 14 s on 16 vCPUs (AMD EPYC).", "Together these used 14 vCPU-minutes.", "Of these, the runs added for a study of the band edges with spin–orbit coupling (methods run: r²SCAN+SOC) used 3.7 vCPU-minutes.", "A calculation may also rest on runs that weren't added for it."]}}